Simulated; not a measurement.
{"formula": "BiSn3Te6", "space_group": "P2_1/m", "property": "Bader charges", "method": {"name": "r²SCAN+rVV10, with Bader's analysis of the density", "program": "our DFT code", "known_error": "In our tests on over 100 crystals, our DFT code's and VASP's mean charges of an element differed by 0.01 e in the median, and by about 0.3 e at most, in perchlorates, where our DFT code's match a calculation with all the electrons."}, "notes": ["Sites are numbered by element in the order of the structure's list, and are given only where an element's atoms differ by 0.05 e or more.", "A Bader charge is not an oxidation state: in a salt it's usually smaller, and in an alloy it also counts how the atoms share the space.", "Our own script averages the atoms' charges, and gives any maximum of the density on a bond between two like atoms of a non-metal or metalloid to those atoms.", "Electrons between the atoms, as in an electride, count as an atom's unless the density has a maximum there.", "The values leave out spin–orbit coupling."], "structure": {"cell": {"a": 10.53, "b": 4.24, "c": 15.308, "beta": 92.93}, "sites": [["Bi", "2e", 0.1514, 0.25, 0.425], ["Sn", "2e", 0.3773, 0.25, 0.9176], ["Sn", "2e", 0.6237, 0.25, 0.7389], ["Sn", "2e", 0.8901, 0.25, 0.2264], ["Te", "2e", 0.0796, 0.25, 0.6228], ["Te", "2e", 0.0993, 0.25, 0.9084], ["Te", "2e", 0.1834, 0.25, 0.2258], ["Te", "2e", 0.6027, 0.25, 0.2307], ["Te", "2e", 0.6438, 0.25, 0.547], ["Te", "2e", 0.6571, 0.25, 0.95]], "relaxed_in": "r²SCAN+rVV10", "starting_structure": "a calculated one from the Alexandria database"}, "values": {"mean_charges_e": {"Bi": 0.77, "Sn": 0.76, "Te": -0.51}, "charges_of_unlike_sites_e": {"Sn1": 0.8, "Sn2": 0.72, "Sn3": 0.75, "Te1": -0.59, "Te2": -0.45, "Te3": -0.52, "Te4": -0.54, "Te5": -0.45, "Te6": -0.48}, "mean_basin_volumes_Å3": {"Bi": 26.8, "Sn": 23.3, "Te": 40.7}}, "ground_state": {"method": "r²SCAN+rVV10", "program": "our DFT code", "energy_above_hull_meV_per_atom": 44, "magnetic_order": "none"}, "run_times": {"this_property": ["Our DFT code, r²SCAN+rVV10 single point with Bader charges (20 atoms, 140 k-points): 67 s on 16 vCPUs (Intel Xeon)."]}}